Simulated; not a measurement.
{"formula": "UAm2N4", "space_group": "Pbam", "property": "Bader charges", "method": {"name": "r²SCAN, with Bader's analysis of the density", "program": "our DFT code", "known_error": "In our tests on over 100 crystals, our DFT code's and VASP's mean charges of an element differed by 0.01 e in the median, and by about 0.3 e at most, in perchlorates, where our DFT code's match a calculation with all the electrons."}, "notes": ["A Bader charge is not an oxidation state: in a salt it's usually smaller, and in an alloy it also counts how the atoms share the space.", "Our own script averages the atoms' charges, and gives any maximum of the density on a bond between two like atoms of a non-metal or metalloid to those atoms.", "Electrons between the atoms, as in an electride, count as an atom's unless the density has a maximum there.", "The values leave out spin–orbit coupling.", "The remaining notes are on the crystal's structure and ground state.", "Nearly all the compounds of Am from which the hull is built are copies of like elements' compounds, so a missing competing phase is likelier than usual.", "The ground state's moments on americium are the spins alone, without the orbital moments that spin–orbit coupling brings. In trivalent americium, the usual kind, the orbital moment cancels the spin, so americium may really have no moment.", "r²SCAN can give a metal moments that are too large, or that the real one lacks, and can choose the wrong order."], "structure": {"cell": {"a": 5.862, "b": 9.988, "c": 3.549}, "sites": [["U", "2a", 0, 0, 0], ["Am", "4h", 0.0575, 0.3242, 0.5], ["N", "4g", 0.1484, 0.8091, 0], ["N", "4h", 0.2288, 0.0397, 0.5]], "relaxed_in": "r²SCAN", "starting_structure": "a guess, made by putting other elements into another crystal's structure, with its cell estimated from like compounds, by learned potentials and a fit to DFT's volumes"}, "values": {"mean_charges_e": {"U": 2.49, "Am": 1.75, "N": -1.5}, "mean_basin_volumes_Å3": {"U": 15.2, "Am": 18.0, "N": 13.2}}, "ground_state": {"method": "r²SCAN", "program": "our DFT code", "energy_above_hull_meV_per_atom": 0, "magnetic_order": "ferromagnetic"}, "notes_on_the_results": {"notes": ["The remaining notes are on the crystal's structure and ground state.", "A partly filled 5f shell has several states in r²SCAN, and a calculation can end in one that is up to 0.1 eV per atom above the lowest, with another gap and another ranking of the magnetic orders. In our tests, r²SCAN's volumes for metals with moments on americium ran from 4 to 15% too large. In our tests against measurement, r²SCAN bound trivalent americium too weakly, by about 0.8 eV for each Am atom, and tetravalent by 0.4. So it can make americium divalent where it really isn't. In our tests against measurement, r²SCAN bound U₂N₃ too strongly, by 0.12 to 0.15 eV per atom, though it had UN's formation energy right.", "DFT can miss strong correlation in the 5f bands of uranium and americium, so the real states at the Fermi level may be quite different."]}, "run_times": {"this_property": ["Our DFT code, r²SCAN single point with Bader charges (14 atoms, 448 k-points, spin-polarised): 62 s on 16 vCPUs (Intel Xeon)."]}}